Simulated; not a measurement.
{"formula": "Sr3Zn2Ga3", "space_group": "Cmcm", "property": "optical response and colour of a metal", "method": {"name": "r²SCAN", "program": "dft", "known_error": "In our tests on 21 metals, its reflectance near 633 nm missed the measured one by 4 percentage points in the median, but by 19 to 28 in copper, TiN and AuAl₂, and in an earlier test by 38 in VN."}, "notes": ["The spectrum is that of independent particles, without local fields or spin–orbit coupling. The free electrons' damping isn't calculated, but taken as 0.1 eV. The transitions between bands are smeared by 0.1 eV, and their lifetimes, which would smooth peaks and dips, are left out.", "A reflectance is a flat surface's at normal incidence, and the colour is that of its mirror reflection in daylight. They and ε are means over polarisations. The film is free-standing and has that mean ε, and the sunlight is AM1.5G. The sphere is far smaller than the wavelength, and a value for a range is a mean over photon energy. The dip is the lowest clear local minimum from 390 to 750 nm, and its place is only rough.", "The lowest plasmon is taken as the first energy at which ε₁ rises through zero with an ε₂ under 2, or under 5 if that zero is sharp. The strongest peak of energy loss can lie far higher. Over 8 eV ε₁ often grazes zero, so the plasmon can be many eV wide, and another zero could have counted. Its energy hasn't been tested against measurement."], "values": {"unscreened_plasma_energy_of_free_electrons_eV": 2.87, "least_unscreened_plasma_energy_over_polarisations_eV": 2.27, "polarisation_of_plasmon_and_onset": "along a", "lowest_plasmon_eV": 11.54, "interband_onset_eV": null, "reflectance_percent": {"450 nm": 49, "550 nm": 54, "633 nm": 57, "650 nm": 57}, "permittivity_at_633_nm": {"ε1": -4.3, "ε2": 18}, "dip_in_reflectance": {"wavelength_nm": 400, "reflectance_percent": 47}, "interband_ε2": {"0.5 eV": 58, "0.75 eV": 40, "1 eV": 21, "1.25 eV": 21, "1.5 eV": 22, "2 eV": 17, "3 eV": 10, "5 eV": 3.9}, "plasmonic_quality_−ε1/ε2_at_633_nm": 0.24, "colour_CIELAB": {"L*": 78, "a*": 0, "b*": 5, "C*": 5}, "sunlight_absorbed_by_an_opaque_piece_percent": 43, "daylight_through_a_10_nm_film_percent": 29, "width_of_hyperbolic_range_eV": 0.0, "absorption_of_a_small_sphere_in_water_um2_per_um3": {"400 to 700 nm": 20, "700 to 1350 nm": 6.4}, "mean_interband_ε2_from_800_to_2500_nm": 29}, "structure": {"cell": {"a": 4.661, "b": 11.089, "c": 15.707}, "sites": [["Sr", "4c", 0, 0.0956, 0.25], ["Sr", "8f", 0, 0.3873, 0.1043], ["Zn", "8f", 0, 0.3136, 0.6005], ["Ga", "4c", 0, 0.7967, 0.25], ["Ga", "8f", 0, 0.1049, 0.0391]], "relaxed_in": "r²SCAN", "starting_structure": "a calculated one from the Alexandria database"}, "ground_state": {"method": "r²SCAN", "program": "dft", "energy_above_hull_meV_per_atom": 28, "magnetic_order": "none"}, "notes_on_the_results": {"notes": ["The free electrons' plasma energy is 2.87 eV (3.7 along a, 2.3 along b and 2.5 along c). The plasmon is given for light polarised along a, where the crystal conducts best. That polarisation's ε₁ first rises through zero at 1.11 eV, but with an ε₂ of 21 that is too damped to count as a plasmon. The lowest zero that is sharp, or has little loss, is the plasmon at 11.54 eV.", "For light polarised along a, the ε₂ of the transitions between bands is already over 1 at 0.3 eV, the lowest energy that is looked at, so no onset is given. A clear window, in which it stays under 1 just above the plasmon, is looked for only where the plasmon lies under 5 eV.", "At 633 nm, depending on the polarisation, it reflects 53% along a, 56% along b and 62% along c, a contrast of 9 points.", "The absorption of a small sphere of it in water has no strong, clear peak between 0.5 and 5 eV, but rises to 126 μm² per μm³ by 5 eV. The sphere's plasmon needs ε₁ near −3.5 and a small ε₂.", "From 1.11 eV to 1.74 eV, ε₁ is negative for one polarisation and positive for another. But to count as hyperbolic it has to be larger in size than ε₂ in both, and no such range is 0.05 eV wide. Within that stretch it comes nearest at 1.52 eV, where ε is −4.0 + 21i along a, 4.4 + 22i along b and 4.8 + 25i along c."]}, "run_times": {"this_property": ["r²SCAN single point with independent-particle optics (16 atoms, 160 k-points, 40-point k-mesh for the optics, 238 bands, k·p interpolation between the k-points): 58 s on 16 vCPUs (AMD EPYC)."]}}